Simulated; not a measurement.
{"formula": "Co3RhSb4", "space_group": "P2/m", "property": "band gap", "method": {"name": "HSE06, without phonons or spin–orbit coupling", "program": "dft", "known_error": "In our tests HSE06 closed several narrow gaps, of up to 0.3 eV, and an optical one of 0.75 eV. A zero can also be false where the real crystal has a lower symmetry."}, "notes": ["The run keeps the crystal's symmetry, so it could miss a gap that needs orbitals or charges to order.", "The remaining notes are on the crystal's structure and ground state.", "r²SCAN puts the magnetic metals Cr, Fe and Co too low in energy beside many of their compounds, so one that has been made can seem unstable, most of all where that element is among its competing phases.", "r²SCAN can give a metal moments that are too large, or that the real one lacks, and can choose the wrong order."], "caution": "Some of these results are doubtful; see the notes after them.", "values": {"band_gap_eV": 0.0}, "structure": {"cell": {"a": 5.279, "b": 3.905, "c": 6.76, "beta": 89.99}, "sites": [["Co", "1a", 0, 0, 0], ["Co", "1d", 0.5, 0, 0], ["Co", "1f", 0, 0.5, 0.5], ["Rh", "1h", 0.5, 0.5, 0.5], ["Sb", "2m", 0.2362, 0, 0.6709], ["Sb", "2n", 0.2456, 0.5, 0.1616]], "relaxed_in": "r²SCAN", "starting_structure": "a calculated one from the Open Quantum Materials Database"}, "ground_state": {"method": "r²SCAN", "program": "dft", "energy_above_hull_meV_per_atom": 106, "band_gap_eV": 0.0, "band_gap_with_spin_orbit_eV": 0.0, "magnetic_order": "antiferromagnetic"}, "notes_on_the_results": {"notes": ["The moments change markedly in HSE06: one on Co is 1.66 μB, against 0.31 μB in r²SCAN.", "In a metal a hybrid usually overstates the moments of d electrons, so the larger moment needn't be the right one."]}, "run_times": {"this_property": ["HSE06 single point with band energies (16 atoms, 64 k-points, bands at 7 k-points, spin-polarised): 1.8 min on 32 vCPUs (AMD EPYC).", "HSE06 single point (16 atoms, 64 k-points, spin-polarised): 55 s on 32 vCPUs (AMD EPYC).", "Together these used 86 vCPU-minutes."]}}